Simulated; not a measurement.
{"formula": "C2H4N6O", "space_group": "Pnn2", "property": "band gap", "method": {"name": "HSE06, without phonons or spin–orbit coupling, but for the values that name the coupling", "program": "dft", "known_error": "In our tests on crystals of molecules or rare-gas atoms, HSE06's gap was 2 to 4.6 eV narrower than our G₀W₀'s and 3.8 narrower than one measured band gap, though 0.3 above one edge of absorption."}, "notes": ["Coordinates of k are in the reciprocal axes of the conventional cell."], "structure": {"cell": {"a": 10.138, "b": 11.963, "c": 4.071}, "sites": [["C", "4c", 0.0263, 0.2167, 0], ["C", "4c", 0.2457, 0.5453, 0.2924], ["H", "4c", 0.0365, 0.092, 0.337], ["H", "4c", 0.1228, 0.8593, 0.2444], ["H", "4c", 0.1605, 0.494, 0.3635], ["H", "4c", 0.1783, 0.6631, 0.6395], ["O", "4c", 0.1734, 0.0179, 0.5851], ["N", "4c", 0.0245, 0.8584, 0.2024], ["N", "4c", 0.0323, 0.6968, 0.8523], ["N", "4c", 0.0618, 0.3543, 0.6696], ["N", "4c", 0.1543, 0.2183, 0.9043], ["N", "4c", 0.1735, 0.3058, 0.6935], ["N", "4c", 0.25, 0.1418, 0.9675]], "relaxed_in": "r²SCAN+rVV10", "starting_structure": "a measured one from the Crystallography Open Database"}, "values": {"band_gap_eV": 4.94, "gap_type": "indirect", "valence_top_at": "zone-boundary point k = (0.5, 0.5, 0.5)", "conduction_bottom_at": "Γ", "least_direct_gap_eV": 5.36, "least_direct_gap_at": "zone-boundary point k = (0.5, 0.5, 0.5)", "band_gap_with_spin_orbit_eV": 4.94}, "ground_state": {"method": "r²SCAN+rVV10", "program": "dft", "energy_above_hull_meV_per_atom": 312, "band_gap_eV": 3.88, "magnetic_order": "none"}, "notes_on_the_results": {"notes": ["Spin–orbit coupling doesn't change the gap in r²SCAN on this structure, and so is taken not to change HSE06's."]}, "run_times": {"this_property": ["HSE06 single point with band energies (52 atoms, 12 k-points, bands at 4 k-points): 38 s on 16 vCPUs (Intel Xeon).", "r²SCAN single point (52 atoms, 20 k-points): 29 s on 4 vCPUs (Intel Xeon).", "r²SCAN single point (52 atoms, 84 k-points): 14 s on 16 vCPUs (AMD EPYC).", "r²SCAN single point with band energies, 3 runs (52 atoms, 20 k-points): from 17 s (bands at 13 k-points) to 26 s (bands at 58 k-points) on 16 vCPUs (AMD EPYC), summing to 62 s.", "r²SCAN+SOC single point with band energies (52 atoms, 20 k-points, with a search for the band edges over many further k-points): 1.9 min on 16 vCPUs (AMD EPYC).", "Together these used 63 vCPU-minutes.", "Of these, the runs added for a study of the band edges with spin–orbit coupling (methods run: r²SCAN, r²SCAN+SOC) used 53 vCPU-minutes.", "A calculation may also rest on runs that weren't added for it."]}}